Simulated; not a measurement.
{"subject": "A step of wet etching: the Si–Ge bond of SiF₃–GeH₃, attacked in water by water, with 3 further water molecules", "context": "The cluster is a free molecule that stands for one site of SiGe, with no lattice to hold it. The etchant is met in rinses and every aqueous bath. Clusters and etchants are crossed systematically, so this needn't be a workable etch, and one step's rate isn't a film's etch rate.", "cluster_smiles": "F[Si:1](F)(F)[GeH3:2]", "etchant_smiles": "[OH2:3]", "numbered_atoms": "1 is the centre, 2 leaves it, and 3 or an atom like it attacks. Protons on N, O, S and halogens are free to move, so the names are of the starting forms.", "total_charge": 0, "method": {"search": "A learned potential (OrbMol-v2), with a correction for the solvent that we fitted to DFT, searched at random for the complexes, intermediates and saddles, with protons passing directly or by way of the other molecules. It kept only paths on which the named etchant breaks the named bond, though a water may bind the centre too, and which leave the cluster's other bonds whole. So an attack by another of the molecules, on another bond or on a capping group may be faster. Most of that search ran on a quicker network that we taught to copy the potential, which then refined the lowest. All structures are closed shells, so no path by way of radicals, or of the solid's own electrons and holes, was searched.", "structures_and_vibrations": "B3LYP-D4 in PySCF, in a C-PCM continuum of water with SMD's radii (but at least 2 Å for metals), then converged the lowest candidates, followed each saddle downhill to both its ends by relaxations in short steps, and gave the vibrations, by differences of its forces. Its basis is def2-SVP on H to F, and def2-TZVP on heavier atoms without the main groups' f functions, with diffuse functions on N, chalcogens and halogens. Every structure, vibration and energy here is from DFT or beyond. ", "energies": "Final energies are single points by PySCF, in the def2-TZVPD basis with density fitting, in SMD's continuum of water at 25 °C, with SMD18's radii for Br and I and at least 2 Å for each metal. Elements past Kr have def2's scalar-relativistic core potentials, and there is no other relativity, no spin–orbit coupling and no counterpoise correction. The second continuum is C-PCM, with 1.2 times the van der Waals radii (1.32 Å for H, and at least 2.4 Å for metals) and no surface tensions. The values in a vacuum are on the same structures. There most ions with two or more negative charges don't bind their last electrons, which only the basis holds in. CCSD(T) is a composite estimate of its basis limit in a vacuum, with ωB97M-V's solvation energy added: Hartree–Fock in quadruple zeta, MP2's correlation extrapolated from triple and quadruple zeta (both by PySCF), and Psi4's DLPNO-CCSD(T) less its local MP2 in triple zeta, with its normal cut-offs, but for a tight one on pairs and looser ones on triples. The bases are jun-cc-pV(n+d)Z for H, B to F and Al to Cl, cc-pwCVnZ for the d block, and aug-cc-pwCVnZ less its highest diffuse shell for the heavier p block, with core potentials from Cu on. The d block's outer cores and the heavier p block's d shells are correlated, and other cores are frozen. On 14 small reactions of ours, the local approximation was 0.014 eV (0.6% of their mean size) from canonical CCSD(T) on average, and at most 0.04 eV (3%), and bound every complex a little too weakly.", "charges_and_bond_orders": "Charges, Wiberg's bond orders (both in intrinsic atomic orbitals) and frontier levels are ωB97M-V's in SMD. Atoms are numbered by their lines in that point's own structure, and angles are in degrees.", "free_energies": "A free energy adds to each method's energy the zero-point and thermal terms of a rigid rotor and harmonic oscillator, with Grimme's free-rotor entropy for soft modes, at 1 mol/L. Each state is the lowest arrangement that was found for it, with no symmetry number or entropy of conformers, so values are for one bond. Changes of conformer and of hydrogen bonds, the moves of protons away from an intermediate's centre or within the reactants' and products' complexes, and a metal's uptake of water are all taken to be fast.", "barriers_and_rates": "The barrier is the largest rise in free energy along the path, from the separate reactants, their complex, or any intermediate that is reached before that rise's top. B3LYP-D4, with estimated thermal terms, judges which minima off the path are so reached. But where such a minimum seemed deep enough to raise the barrier, and its way in lay within about 30 kJ/mol of that top, ωB97M-V at 25 °C settles it for all methods. Every method's barrier is along the path that is lowest by ωB97M-V, which needn't be its own lowest. Rates are Eyring's, with no tunnelling or recrossing. The continuum is that of pure water at 25 °C at every temperature, which is a rough stand-in for a hot or concentrated bath, and its own entropy is counted in the energy. Bringing molecules together costs a gas's entropy here, so a barrier from the separate reactants probably grows too fast with temperature, by roughly 15 kJ/mol in 100 K, and these rates give no reliable activation energy."}, "known_errors": "These calculations missed their check against measurements, in every method. On 31 measured rates of molecules in water, ωB97M-V's barriers are 13 kJ/mol (17%) off on average, which is over a hundredfold in rate. It orders 49 of 53 clearly different pairs of molecules' rates rightly, but its differences are about as far off as the measured ones are large. Against 19 etch rates of Si, Ge and their compounds, each taken as one site's barrier, it's 27 kJ/mol (30%) off, and orders only 16 of 21 clear pairs rightly, so it doesn't predict selectivities. Its 22 activation energies are 30 kJ/mol (51%) too low on average. No molecule tested an oxidation, fluoride's attack on Si, or any bond of Si or Ge but Si–O, and nothing tested HfO₂, ZrO₂, a low-k film or any III–V compound but AlN. For bonds of Ge, ωB97M-V rightly makes SiGe slower than Si in TMAH, but with a barrier 40 kJ/mol (46%) too high. That of Ge in H₂O₂ is 57 (83%) too high, which wrongly makes it slower than Si there, though it really etches far faster. In our own tests, three new searches in place of the one, with an earlier and less thorough way of following them up, moved 102 barriers by 4 kJ/mol (6%) on average, 13 of them by over 10, and by at most 26. Converging and vibrating the structures again in a triple-zeta basis on every atom moved 21 smaller cases' barriers by 1.2 kJ/mol (1.4%) on average, and by at most 4. The forces leave out the grid's response. Adding it, on a finer grid, moved 34 structures' free energies by 0.3 kJ/mol on average (0.4% of a typical barrier), and by at most 3.", "separate_reactants": {"about": "The zero of every level is the cluster alone at 1 mol/L, and the etchant together with its waters at 13.8 mol/L, which is pure water's 55.3 shared among such clusters, each in the continuum.", "cluster": {"centre": "Si2", "centre's_charge": 1.71, "centre's_neighbours": [{"atoms": "Si2–Ge5", "group": "GeH₃, which leaves", "length_ang": 2.375, "bond_order": 0.94, "charge": 0.2}, {"atoms": "Si2–F1", "group": "F", "length_ang": 1.605, "bond_order": 0.64, "charge": -0.58, "hydrogen_bonds_accepted": 0, "angle_from_the_leaving_atom": 114}, {"atoms": "Si2–F3", "group": "F", "length_ang": 1.605, "bond_order": 0.64, "charge": -0.58, "hydrogen_bonds_accepted": 0, "angle_from_the_leaving_atom": 114}, {"atoms": "Si2–F4", "group": "F", "length_ang": 1.605, "bond_order": 0.64, "charge": -0.58, "hydrogen_bonds_accepted": 0, "angle_from_the_leaving_atom": 114}], "highest_filled_eV": -11.028, "lowest_empty_eV": 0.856}, "etchant_with_its_waters": {"molecules": "4 H₂O", "highest_filled_eV": -11.552}}, "mechanism": "associative: the centre takes a new group, and the bond breaks afterwards", "lowest_path_found": [{"point": "the reactants' complex", "molecules": "GeSiH₃F₃ + 4 H₂O", "free_energy_at_25_C_kJ_per_mol": {"ωB97M-V": 21.3, "PBE0-D3(BJ)": 24.5, "r²SCAN-D4": 19.7, "LC-ωPBE-D3(BJ)": 24.1, "ωB97M-V in C-PCM": 22.0}, "energy_without_thermal_terms_by_ωB97M-V_kJ_per_mol": -22.1, "centre": "Si2", "centre's_charge": 1.68, "centre's_neighbours": [{"atoms": "Si2–Ge5", "group": "GeH₃, which leaves", "length_ang": 2.372, "bond_order": 0.93, "charge": 0.2}, {"atoms": "Si2–F1", "group": "F", "length_ang": 1.608, "bond_order": 0.64, "charge": -0.58, "hydrogen_bonds_accepted": 0, "angle_from_the_leaving_atom": 119}, {"atoms": "Si2–F3", "group": "F", "length_ang": 1.625, "bond_order": 0.61, "charge": -0.59, "hydrogen_bonds_accepted": 0, "angle_from_the_leaving_atom": 107}, {"atoms": "Si2–F4", "group": "F", "length_ang": 1.608, "bond_order": 0.64, "charge": -0.58, "hydrogen_bonds_accepted": 0, "angle_from_the_leaving_atom": 118}]}, {"point": "saddle 1", "what": "Between the two ends of its descents, Si2–O9 forms and H17 moves from O9 to O8.", "unstable_mode_per_cm": "174i", "that_mode_mostly_changes": ["Si2–O9"], "free_energy_at_25_C_kJ_per_mol": {"ωB97M-V": 52.7, "PBE0-D3(BJ)": 57.4, "r²SCAN-D4": 50.8, "LC-ωPBE-D3(BJ)": 56.5, "ωB97M-V in C-PCM": 52.1}, "energy_without_thermal_terms_by_ωB97M-V_kJ_per_mol": 10.0, "centre": "Si2", "centre's_charge": 1.7, "centre's_neighbours": [{"atoms": "Si2–Ge5", "group": "GeH₃, which leaves", "length_ang": 2.387, "bond_order": 0.9, "charge": 0.15}, {"atoms": "Si2–F1", "group": "F", "length_ang": 1.622, "bond_order": 0.61, "charge": -0.57, "hydrogen_bonds_accepted": 1, "angle_from_the_leaving_atom": 101}, {"atoms": "Si2–F3", "group": "F", "length_ang": 1.614, "bond_order": 0.63, "charge": -0.58, "hydrogen_bonds_accepted": 0, "angle_from_the_leaving_atom": 103}, {"atoms": "Si2–F4", "group": "F", "length_ang": 1.614, "bond_order": 0.63, "charge": -0.58, "hydrogen_bonds_accepted": 0, "angle_from_the_leaving_atom": 102}, {"atoms": "Si2–O9", "group": "OH₂", "length_ang": 2.294, "bond_order": 0.23, "charge": -0.74, "hydrogen_bonds_accepted": 0, "angle_from_the_leaving_atom": 177}]}, {"point": "intermediate 1", "what": "an adduct", "molecules": "GeSiH₄OF₃⁻ + H₃O⁺ + 2 H₂O", "free_energy_at_25_C_kJ_per_mol": {"ωB97M-V": 16.1, "PBE0-D3(BJ)": 12.9, "r²SCAN-D4": 7.4, "LC-ωPBE-D3(BJ)": 12.5, "ωB97M-V in C-PCM": 26.7}, "energy_without_thermal_terms_by_ωB97M-V_kJ_per_mol": -36.4, "centre": "Si2", "centre's_charge": 1.69, "centre's_neighbours": [{"atoms": "Si2–Ge5", "group": "GeH₃, which leaves", "length_ang": 2.392, "bond_order": 0.87, "charge": 0.11}, {"atoms": "Si2–F1", "group": "F", "length_ang": 1.645, "bond_order": 0.59, "charge": -0.6, "hydrogen_bonds_accepted": 0, "angle_from_the_leaving_atom": 122}, {"atoms": "Si2–F3", "group": "F", "length_ang": 1.72, "bond_order": 0.49, "charge": -0.65, "hydrogen_bonds_accepted": 0, "angle_from_the_leaving_atom": 90}, {"atoms": "Si2–F4", "group": "F", "length_ang": 1.738, "bond_order": 0.45, "charge": -0.63, "hydrogen_bonds_accepted": 1, "angle_from_the_leaving_atom": 92}, {"atoms": "Si2–O8", "group": "OH", "length_ang": 1.695, "bond_order": 0.66, "charge": -0.86, "hydrogen_bonds_accepted": 1, "angle_from_the_leaving_atom": 122}], "imaginary_modes_counted_as_real_per_cm": ["94i"]}, {"point": "saddle 2", "what": "Between the two ends of its descents, Si2–Ge5 breaks, H19 moves from O8 to O9 and H20 moves from O9 to Ge5.", "unstable_mode_per_cm": "151i", "that_mode_mostly_changes": ["Ge5–H20", "Si2–Ge5"], "free_energy_at_25_C_kJ_per_mol": {"ωB97M-V": 76.2, "PBE0-D3(BJ)": 75.2, "r²SCAN-D4": 66.3, "LC-ωPBE-D3(BJ)": 94.3, "ωB97M-V in C-PCM": 86.2}, "energy_without_thermal_terms_by_ωB97M-V_kJ_per_mol": 37.3, "centre": "Si2", "centre's_charge": 2.06, "centre's_neighbours": [{"atoms": "Si2–Ge5", "group": "GeH₃, which leaves", "length_ang": 3.268, "bond_order": 0.18, "charge": -0.34}, {"atoms": "Si2–F1", "group": "F", "length_ang": 1.593, "bond_order": 0.65, "charge": -0.56, "hydrogen_bonds_accepted": 0, "angle_from_the_leaving_atom": 77}, {"atoms": "Si2–F3", "group": "F", "length_ang": 1.603, "bond_order": 0.63, "charge": -0.58, "hydrogen_bonds_accepted": 0, "angle_from_the_leaving_atom": 176}, {"atoms": "Si2–F4", "group": "F", "length_ang": 1.59, "bond_order": 0.65, "charge": -0.56, "hydrogen_bonds_accepted": 0, "angle_from_the_leaving_atom": 81}, {"atoms": "Si2–O9", "group": "OH", "length_ang": 1.625, "bond_order": 0.76, "charge": -0.88, "hydrogen_bonds_accepted": 1, "angle_from_the_leaving_atom": 76}], "other_changing_bonds": [{"atoms": "Ge5–H20", "length_ang": 2.531, "bond_order": 0.07}]}, {"point": "the products' complex", "molecules": "SiHOF₃ + GeH₄ + 3 H₂O", "free_energy_at_25_C_kJ_per_mol": {"ωB97M-V": -77.2, "PBE0-D3(BJ)": -67.3, "r²SCAN-D4": -81.6, "LC-ωPBE-D3(BJ)": -72.6, "ωB97M-V in C-PCM": -77.4}, "energy_without_thermal_terms_by_ωB97M-V_kJ_per_mol": -107.0, "centre": "Si2", "centre's_charge": 2.12, "centre's_neighbours": [{"atoms": "Si2–Ge5", "group": "GeH₄, which leaves", "length_ang": 4.233, "bond_order": 0, "charge": 0.39}, {"atoms": "Si2–F1", "group": "F", "length_ang": 1.59, "bond_order": 0.65, "charge": -0.57, "hydrogen_bonds_accepted": 0}, {"atoms": "Si2–F3", "group": "F", "length_ang": 1.591, "bond_order": 0.65, "charge": -0.57, "hydrogen_bonds_accepted": 0}, {"atoms": "Si2–F4", "group": "F", "length_ang": 1.598, "bond_order": 0.63, "charge": -0.57, "hydrogen_bonds_accepted": 1}, {"atoms": "Si2–O6", "group": "OH", "length_ang": 1.571, "bond_order": 0.9, "charge": -0.94, "hydrogen_bonds_accepted": 0}], "imaginary_modes_counted_as_real_per_cm": ["23i"]}], "barrier": {"at_25_C_kJ_per_mol": {"ωB97M-V": 76.2, "PBE0-D3(BJ)": 75.2, "r²SCAN-D4": 66.3, "LC-ωPBE-D3(BJ)": 94.3, "ωB97M-V in C-PCM": 86.2}, "range_over_the_methods_kJ_per_mol": 28.0, "that_range_as_percent_of_ωB97M-V's_barrier": 37, "by_ωB97M-V_it_runs": "from the separate reactants to saddle 2", "its_parts_by_ωB97M-V_kJ_per_mol": {"energy_in_a_vacuum": 102.8, "the_continuum": -65.5, "zero_point_energy": -1.8, "thermal_enthalpy": 0.8, "minus_T_times_entropy": 39.9}, "the_same_rise_by_the_structures'_B3LYP-D4_kJ_per_mol": 88.2}, "rates": [{"celsius": 25, "barrier_by_ωB97M-V_kJ_per_mol": 76.2, "log10_of_the_rate_per_second_in_pure_water": {"ωB97M-V": -0.6, "PBE0-D3(BJ)": -0.4, "r²SCAN-D4": 1.2, "LC-ωPBE-D3(BJ)": -3.7, "ωB97M-V in C-PCM": -2.3}}, {"celsius": 80, "barrier_by_ωB97M-V_kJ_per_mol": 84.7, "log10_of_the_rate_per_second_in_pure_water": {"ωB97M-V": 0.3, "PBE0-D3(BJ)": 0.5, "r²SCAN-D4": 1.8, "LC-ωPBE-D3(BJ)": -2.3, "ωB97M-V in C-PCM": -1.1}}, {"celsius": 160, "barrier_by_ωB97M-V_kJ_per_mol": 97.2, "log10_of_the_rate_per_second_in_pure_water": {"ωB97M-V": 1.2, "PBE0-D3(BJ)": 1.4, "r²SCAN-D4": 2.4, "LC-ωPBE-D3(BJ)": -0.9, "ωB97M-V in C-PCM": 0.0}}], "other_minima": [{"point": "intermediate 2", "what": "an adduct", "molecules": "GeSiH₅OF₃ + 3 H₂O", "free_energy_at_25_C_kJ_per_mol": {"ωB97M-V": 16.0, "PBE0-D3(BJ)": 15.3, "r²SCAN-D4": 7.4, "LC-ωPBE-D3(BJ)": 12.7, "ωB97M-V in C-PCM": 18.8}, "energy_without_thermal_terms_by_ωB97M-V_kJ_per_mol": -28.8, "centre": "Si2", "centre's_charge": 1.69, "centre's_neighbours": [{"atoms": "Si2–Ge5", "group": "GeH₃, which leaves", "length_ang": 2.387, "bond_order": 0.89, "charge": 0.12}, {"atoms": "Si2–F1", "group": "F", "length_ang": 1.696, "bond_order": 0.51, "charge": -0.65, "hydrogen_bonds_accepted": 0, "angle_from_the_leaving_atom": 94}, {"atoms": "Si2–F3", "group": "F", "length_ang": 1.64, "bond_order": 0.6, "charge": -0.6, "hydrogen_bonds_accepted": 0, "angle_from_the_leaving_atom": 122}, {"atoms": "Si2–F4", "group": "F", "length_ang": 1.724, "bond_order": 0.47, "charge": -0.63, "hydrogen_bonds_accepted": 1, "angle_from_the_leaving_atom": 90}, {"atoms": "Si2–O8", "group": "OH₂", "length_ang": 1.734, "bond_order": 0.57, "charge": -0.73, "hydrogen_bonds_accepted": 0, "angle_from_the_leaving_atom": 123}]}], "net_reaction": {"about": "That bond's reaction with the neutral reagent, between separate molecules in the continuum with no explicit water, each at 1 mol/L but for water, which is pure. Against eight measured equilibria, ωB97M-V's net reactions are 28 kJ/mol (109%) too favourable for the four in which HF replaces a borate's OH, and 6 (47%) off on average for the rest.", "smiles": "F[Si](F)(F)[GeH3] + O >> O[Si](F)(F)F + [GeH4]", "free_energy_at_25_C_kJ_per_mol": {"ωB97M-V": -101.2, "PBE0-D3(BJ)": -88.8, "r²SCAN-D4": -103.5, "LC-ωPBE-D3(BJ)": -93.2, "CCSD(T)": -102.6, "ωB97M-V in C-PCM": -110.0}, "energy_without_thermal_terms_by_ωB97M-V_kJ_per_mol": -85.3}, "other_saddles_or_held_points": {"about": "These are the structures' own B3LYP-D4 energies, with no thermal terms, above the reactants' complex. None is on the paths above.", "list": [{"between": ["the reactants' complex", "intermediate 2"], "is_a_saddle": true, "energy_kJ_per_mol": 2.4, "changing_bonds_ang": ["Si–O 2.21"]}, {"between": ["intermediate 2", "an adduct"], "is_a_saddle": true, "energy_kJ_per_mol": 17.1, "changing_bonds_ang": ["Si–O 2.50"]}, {"between": ["the products' complex", "an intermediate with the bond broken and a new group on the centre"], "is_a_saddle": true, "energy_kJ_per_mol": 48.3, "changing_bonds_ang": ["Ge–H 1.94", "O–H 1.16"]}, {"between": ["intermediate 1", "an intermediate with the bond broken and a new group on the centre"], "is_a_saddle": true, "energy_kJ_per_mol": 70.1, "changing_bonds_ang": ["Si–Ge 3.41"]}, {"between": ["intermediate 2", "an intermediate with the bond broken and a new group on the centre"], "is_a_saddle": true, "energy_kJ_per_mol": 79.4, "changing_bonds_ang": ["Si–Ge 3.34"]}, {"between": ["the products' complex", "an intermediate with the bond broken and a new group on the centre"], "is_a_saddle": true, "energy_kJ_per_mol": 82.6, "changing_bonds_ang": ["Ge–H 3.99", "O–H 1.04", "O–H 1.50"]}, {"between": ["an intermediate with the bond broken and a new group on the centre", "an adduct"], "is_a_saddle": true, "energy_kJ_per_mol": 87.6, "changing_bonds_ang": ["Si–Ge 3.50", "O–H 1.49", "O–H 1.04"]}]}, "starts_in_the_search": 7878, "series": ["Si–GeH₃, with F or GeH₃ on the centre, in which what changes is the number of GeH₃ groups on the centre", "Si–GeH₃, with H or F on the centre, in which what changes is the number of F groups on the centre", "Si–GeH₃, with OH or F on the centre, in which what changes is the number of F groups on the centre", "MF₃–M′H₃, in which what changes is the elements M and M′", "SiF₃–GeH₃ with each etchant"], "structures_ang": {"the separate cluster": ["F -0.537 0.198 -2.225", "Si 0.325 -0.375 -0.998", "F 0.239 -1.971 -1.153", "F 1.845 -0.012 -1.363", "Ge -0.368 0.425 1.128", "H -0.158 1.944 1.137", "H 0.503 -0.270 2.182", "H -1.849 0.060 1.293"], "the reactants' complex": ["F -2.445 -0.294 -1.260", "Si -1.659 1.039 -0.824", "F -2.891 2.094 -0.733", "F -1.269 0.904 0.730", "Ge -0.050 1.955 -2.307", "O 0.837 -0.954 2.915", "O 0.211 -0.785 -0.793", "O 2.221 0.082 0.786", "O -0.747 -2.426 1.202", "H -0.582 3.289 -2.856", "H 0.178 0.958 -3.451", "H 1.248 2.182 -1.520", "H 1.019 -0.457 -0.314", "H 1.340 -1.555 3.485", "H 1.796 -0.236 1.622", "H 0.523 -1.155 -1.632", "H 2.207 1.049 0.845", "H -1.694 -2.250 1.306", "H 0.233 -1.537 2.391", "H -0.476 -1.904 0.409"], "saddle 1": ["F -0.183 0.858 -1.094", "Si 0.435 1.578 0.221", "F 0.966 0.585 1.378", "F 1.358 2.881 -0.019", "Ge -1.529 2.515 1.204", "O -2.289 -1.148 -0.597", "O -0.185 -2.480 0.595", "O 1.892 -1.948 -1.091", "O 2.275 0.688 -0.822", "H -2.236 3.451 0.203", "H -2.513 1.400 1.607", "H -1.169 3.330 2.462", "H -0.975 -2.059 0.177", "H -2.708 -1.652 -1.312", "H 1.161 -2.198 -0.469", "H -0.409 -3.419 0.671", "H 2.193 -0.304 -0.912", "H 2.649 -2.495 -0.830", "H 3.095 0.837 -0.327", "H -1.828 -0.420 -1.046"], "intermediate 1": ["F -1.955 1.735 2.412", "Si -1.112 1.189 1.109", "F -1.531 2.619 0.250", "F -0.681 -0.219 2.033", "Ge -2.122 -0.147 -0.598", "O 1.058 -2.161 1.336", "O 1.457 -0.389 -2.374", "O 0.532 1.600 1.061", "O 2.141 -0.202 0.099", "H -1.512 0.202 -1.980", "H -1.947 -1.670 -0.404", "H -3.638 0.130 -0.725", "H 1.876 0.274 -2.946", "H 0.311 -1.606 1.652", "H 1.572 0.546 0.490", "H 0.503 -0.209 -2.435", "H 0.705 2.449 0.623", "H 1.787 -1.060 0.547", "H 0.658 -2.818 0.745", "H 1.897 -0.261 -0.895"], "saddle 2": ["F 1.266 -0.368 -1.433", "Si 1.867 -0.914 -0.062", "F 3.155 0.022 0.122", "F 2.515 -2.352 -0.262", "Ge -0.876 -2.651 -0.434", "O 1.059 3.131 -0.389", "O -2.313 0.833 -0.219", "O -0.392 1.726 1.168", "O 1.039 -0.622 1.306", "H -1.640 -3.874 0.238", "H -0.733 -3.302 -1.877", "H -2.204 -1.822 -0.784", "H 1.871 3.430 0.054", "H 1.365 2.584 -1.132", "H -2.209 -0.129 -0.383", "H -3.177 0.926 0.213", "H 0.191 2.310 0.544", "H -1.199 1.368 0.613", "H 0.156 0.931 1.393", "H 0.258 -1.227 1.325"], "the products' complex": ["F 3.099 2.148 1.803", "Si 1.927 1.166 1.366", "F 1.613 0.277 2.646", "F 0.641 2.095 1.173", "Ge -1.125 -1.766 1.322", "O 2.354 0.366 0.083", "O -1.278 -0.282 -2.170", "O -1.327 2.235 -1.069", "O 1.130 -1.222 -1.445", "H -1.912 -2.392 0.157", "H 0.243 -2.454 1.455", "H -1.918 -1.943 2.630", "H 1.814 -0.276 -0.527", "H -0.928 -0.267 1.048", "H -1.923 -0.826 -1.692", "H -1.346 0.615 -1.759", "H -2.199 2.503 -0.739", "H -0.753 2.246 -0.285", "H 0.240 -0.878 -1.740", "H 1.648 -1.343 -2.256"], "intermediate 2": ["F -1.455 -2.098 -0.222", "Si -0.085 -1.377 0.471", "F -0.237 -2.317 1.807", "F 1.206 -0.526 1.234", "Ge 1.360 -1.954 -1.340", "O -0.097 2.406 0.954", "O 2.483 1.773 0.408", "O -0.987 0.102 0.540", "O -3.373 0.330 -0.370", "H 0.712 -2.891 -2.380", "H 1.800 -0.668 -2.077", "H 2.647 -2.634 -0.824", "H 0.874 2.338 0.753", "H -0.155 2.676 1.884", "H 2.687 1.776 -0.540", "H 2.227 0.851 0.609", "H -0.596 1.054 0.763", "H -1.935 0.171 0.156", "H -3.533 -0.242 -1.138", "H -3.545 1.232 -0.689"]}, "run_times": ["search by a learned potential (OrbMol-v2) plus a model of solvation, 3 runs (12 to 20 atoms): 147 to 1,069 s each on 16 vCPUs (AMD EPYC).", "convergence of saddles, with the descents to their ends, by B3LYP-D4 in C-PCM water, in PySCF, 13 runs (20 atoms): 59 to 873 s each on 8 vCPUs (AMD EPYC, Intel Xeon).", "relaxation of the lowest candidates by B3LYP-D4 in C-PCM water, in PySCF, 6 runs (20 atoms): 110 to 365 s each on 8 vCPUs (AMD EPYC, Intel Xeon).", "vibrations by B3LYP-D4 in C-PCM water, in PySCF, 8 runs (20 atoms): 311 to 412 s each on 16 vCPUs (AMD EPYC, Intel Xeon).", "def2-TZVPD single points in PySCF, in four functionals in SMD water, and in ωB97M-V also in C-PCM and a vacuum, 16 runs (3 to 20 atoms): 18 to 579 s each on 4 vCPUs (AMD EPYC).", "search by a learned potential (OrbMol-v2) plus a model of solvation, 4 runs (3 to 8 atoms): 10 to 93 s each on 4 vCPUs (AMD EPYC).", "relaxation of the lowest candidates by B3LYP-D4 in C-PCM water, in PySCF, 5 runs (3 to 12 atoms): 16 to 133 s each on 4 vCPUs (AMD EPYC).", "vibrations by B3LYP-D4 in C-PCM water, in PySCF, 5 runs (3 to 12 atoms): 7 to 235 s each on 4 vCPUs (AMD EPYC, Intel Xeon)."]}